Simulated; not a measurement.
{"formula": "Y3NbO7", "space_group": "P-1", "property": "surface energy and band edges", "of": {"face": "(2 1 0)", "termination": "2 O, with O at 0.20 Å, O at 0.34 Å, 2 O at 0.51 Å and O at 0.64 Å beneath it as cut"}, "method": {"name": "r²SCAN on a slab, with HSE06 for the band edges that are marked so", "program": "dft", "known_error": "In our tests on ten faces, ionisation energies were on average 0.4 eV off in HSE06 and 0.8 in r²SCAN, and up to 1.1 and 1.7 too low (MgO), and seven faces' affinities 0.3 and 0.4 eV off on average, and up to 0.9 and 1.2; the surface energy is untested."}, "notes": ["The band edges are the crystal's own, and leave out the face's states in the gap.", "The cut breaks 10.1 Y–O (2.20 to 2.45 Å) and 4.1 Nb–O (1.96 to 1.97 Å) bonds per nm², for the two new faces together.", "The slab is bare and stoichiometric. A learned potential (PET-OMat) chose its cut and starting positions, from which r²SCAN relaxed it, with its middle held. A reconstruction may have been missed.", "The remaining notes are on the crystal's structure and ground state.", "In a wide-gap oxide of Ti, V, Nb, Ta, Mo or W, the gap in r²SCAN is typically 0 to 15% below the measured edge of absorption, by our tests."], "caution": "Some of these results are doubtful; see the notes after them.", "values": {"surface_energy_J_per_m2": 1.09, "ionisation_energy_eV": 6.51, "electron_affinity_eV": 3.1, "ionisation_energy_hse06_eV": 7.25, "electron_affinity_hse06_eV": 2.79, "gap_at_face_eV": 2.98, "filled_surface_states_above_valence_top_eV": 0.43, "tensile_surface_stress_averaged_over_directions_N_per_m": 3.4, "outer_atoms_move_out_from_slab_middle_A": {"O": 0.08}}, "structure": {"cell": {"a": 6.328, "b": 6.446, "c": 7.542, "alpha": 73.21, "beta": 89.73, "gamma": 82.41}, "sites": [["Y", "2i", 0.2639, 0.4577, 0.3912], ["Y", "2i", 0.2634, 0.4631, 0.8838], ["Y", "2i", 0.4546, 0.993, 0.2499], ["Nb", "1a", 0, 0, 0], ["Nb", "1b", 0, 0, 0.5], ["O", "2i", 0.0745, 0.6672, 0.6053], ["O", "2i", 0.0785, 0.6774, 0.0528], ["O", "2i", 0.0877, 0.9574, 0.2617], ["O", "2i", 0.2904, 0.0683, 0.5174], ["O", "2i", 0.2914, 0.0711, 0.9494], ["O", "2i", 0.4427, 0.3476, 0.1649], ["O", "2i", 0.4602, 0.3608, 0.6594]], "relaxed_in": "r²SCAN", "starting_structure": "a guess, made by putting other elements into another crystal's structure, and relaxing or resizing it with learned potentials", "slab": {"atoms": 132, "thickness_A": 17.7, "surface_cell": {"a": 7.54, "b": 13.59, "gamma": 105.8}}}, "ground_state": {"method": "r²SCAN", "program": "dft", "energy_above_hull_meV_per_atom": 7, "magnetic_order": "none"}, "notes_on_the_results": {"notes": ["The surface stress isn't converged with thickness: a thinner slab gives 2.6 N/m."]}, "run_times": {"this_property": ["The learned potential PET-OMat, first guess at the structure, which DFT may not use (22 atoms): 15 s on 4 vCPUs (AMD EPYC).", "The learned potential PET-OMat, screening and relaxations of candidate slabs, 4 runs: from 2.0 min (at most 128 atoms, 1 face) to 7.8 min (at most 128 atoms, 15 faces) on 16 vCPUs, summing to 18 min.", "r²SCAN relaxation in a fixed cell, 6 runs (cell with vacuum): from 51 s (88 atoms, 6 k-points, 7 steps) to 2.0 min (132 atoms, 6 k-points, 9 steps) on 16 vCPUs (AMD EPYC), summing to 8.5 min.", "r²SCAN single point, 12 runs: from 10 s (22 atoms, 48 k-points) to 87 s (132 atoms, 8 k-points, cell with vacuum) on 16 vCPUs (AMD EPYC), summing to 6.9 min.", "r²SCAN single point with band energies, 3 runs (132 atoms, cell with vacuum): from 2.1 min (6 k-points, bands at 14 k-points) to 2.7 min (8 k-points, bands at 17 k-points) on 16 vCPUs (AMD EPYC), summing to 7.3 min.", "r²SCAN single point with band energies, 2 runs (22 atoms, bands at 1 k-point): 14 s (18 k-points) and 20 s (32 k-points) on 4 vCPUs (AMD EPYC).", "HSE06 single point with band energies (22 atoms, 18 k-points, bands at 3 k-points): 25 s on 16 vCPUs (AMD EPYC).", "HSE06 single point, 3 runs (88 atoms, cell with vacuum): from 12 min (2 k-points) to 2.3 h (4 k-points) on 32 vCPUs (AMD EPYC), summing to 2.7 h.", "Together these used 96 vCPU-hours.", "These runs were for 3 cuts of its faces together."]}}